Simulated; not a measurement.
{"conductor": "Mo (bcc)", "boundary": "Σ3 (112)[1-10] symmetric tilt boundary (the coherent twin)", "disorientation_deg": 60.0, "guest": "Cl", "series": ["The resistance that guests add to the Σ3 (112)[1-10] symmetric tilt boundary of Mo (bcc)", "The resistance that Cl adds to conductors' grain boundaries"], "method": "Landauer transmission at zero bias between two semi-infinite perfect crystals, from plane-wave PAW DFT in our DFT code, in r²SCAN, PBEsol and LAK (the meta-GGA of Lebeda, Aschebrock and Kümmel), all on one structure. The junction's potential comes from a slab of 39 atoms, with about 15 Å or more of each crystal, k-points that span 38 Å or more, a Gaussian smearing of 0.1 eV and no search for lower electronic states. The program then solved that slab again with Fermi–Dirac occupations at 300 K, on k-points that it chose for an error of 1% in the resistance (616 inequivalent ones in r²SCAN, where the table of runs counts the first run's). Each crystal's potential comes from a bulk run of its own. The plane waves fade out smoothly around 450 eV in r²SCAN, 390 eV in PBEsol and 570 eV in LAK. The conductance per area, G, is averaged over the electrons' energies at 300 K, with the atoms at rest, and is summed over 1,994 inequivalent k-points in r²SCAN, which the program refined. With G₁ and G₂ the perfect crystals' ballistic conductances, the specific resistance is 1/G − (1/G₁ + 1/G₂)/2, a formula that takes the arriving electrons' directions to be randomised. 1 fΩ m² is 10⁻¹⁵ Ω m². Those sizes and methods are of the cell with 8.22 guests per nm². The clean boundary has the same cutoffs, in its own repeat.", "structure_found_by": "The clean boundary is flat, ordered and at 0 K. 3,682 trials on interatomic potentials, ranked by the learned potential PET-MAD, proposed its forms. r²SCAN relaxed the best in a periodic bicrystal, whose boundaries are about 13 Å apart, and this is the lowest that ended soundly, or the simplest that ties with it. It was then set between two perfect crystals at r²SCAN's lattice, which were held at the offset of that bicrystal's grains, and r²SCAN relaxed the 19 Å between them again, in a slab with about 7 Å or more of each. At 1.37 guests per nm², a learned potential proposed the guest's sites, r²SCAN relaxed 5 of them, and the lowest sound one was taken. Each denser cell starts from that site in a smaller repeat, with no new search, so it needn't be the lowest form at its coverage, and whether it would form wasn't calculated. Every cell was relaxed as a bicrystal with guests at one of its two boundaries, whose grains could part and slide, and then between perfect crystals as the clean one was. The guests are an ordered array, and not a random one. The dilute guest had no moment over 0.1 μB, so no cell has spin.", "tests": "On 15 ordered grain boundaries in 11 conductors, 25 Å of each crystal in the slab changed the resistance by at most 0.5%. Relaxing a region about 10 Å thicker around each of those boundaries changed its resistance by at most 2%. As a second code, SIESTA with TBtrans repeated 200 of our smaller ordered boundaries in PBEsol, on the same structures and by the same formula. Of those, 95 had a guest, and 183 were drawn at random. It gave no result on 2 more. Our DFT code's whole resistance differed from SIESTA's by a median 1.3%, and by at most 20%. In seven null tests, in which the guest was the host's own atom in a shaken supercell, the resistance came within 1.5% of the clean boundary's, and our margin for a real change is twice that. Without the refined run, what the guests add in the main method moved by a median 0.2% of the clean boundary's resistance, and by at most 3%, in 51 cells of 19 cases. A null test at copper's coherent twin was then 3.6% off, so without that run the margin is 7% at a boundary that reflects under a tenth.", "lab_check": "We found no usable measurement of what a known amount of an impurity adds to a boundary's resistance. On elemental metals' clean boundaries this method missed its lab check, as in earlier studies, since real polycrystals resisted up to several times as much.", "the_dilute_site": {"about": "In r²SCAN, PBEsol and RPBE, on r²SCAN's structures, scaled to each method's lattice, at a fixed length and at 0 K. A negative energy favours the boundary over the guest's lowest site in the bulk. In 20 tests, twice the area moved such an energy by about 0.04 eV on average (3 to 6% of the mean size), and by 0.2 eV at most. The lab check above isn't of these energies.", "sort": "in place of Mo", "distance_from_the_boundary's_plane_A": 0.96, "segregation_energy_eV": {"r²SCAN": -0.63, "PBEsol": -0.5, "RPBE": -0.55}}, "by_coverage": [{"guests_per_nm2": 1.37, "guests'_spacing_along_their_rows_and_between_those_A": [8.9, 8.2], "doubts": ["Some of these results are doubtful; see the notes after them."], "results": {"r²SCAN": {"specific_resistance_fOhm_m2": 0.804, "conductance_per_fOhm_m2": 0.6105, "perfect_crystal's_ballistic_conductance_per_fOhm_m2": 1.2, "percent_of_channels_reflected": 49.1, "program's_estimate_of_the_k_sum's_error_in_the_conductance_percent": 0.8}, "PBEsol": {"specific_resistance_fOhm_m2": 0.778, "conductance_per_fOhm_m2": 0.6311, "perfect_crystal's_ballistic_conductance_per_fOhm_m2": 1.24, "percent_of_channels_reflected": 49.1, "program's_estimate_of_the_k_sum's_error_in_the_conductance_percent": 0.8}, "LAK": {"specific_resistance_fOhm_m2": 0.842, "conductance_per_fOhm_m2": 0.5851, "perfect_crystal's_ballistic_conductance_per_fOhm_m2": 1.15, "percent_of_channels_reflected": 49.3, "program's_estimate_of_the_k_sum's_error_in_the_conductance_percent": 0.8}}, "clean_boundary's_specific_resistance_fOhm_m2": {"r²SCAN": 0.653, "PBEsol": 0.642, "LAK": 0.667}, "added_resistance_fOhm_m2": {"r²SCAN": 0.151, "PBEsol": 0.136, "LAK": 0.175}, "added_as_percent_of_the_clean": {"r²SCAN": 23, "PBEsol": 21, "LAK": 26}, "agreement": "All 3 methods with a value have it raise the resistance, by 21% to 26%.", "in_r²SCAN": {"guest's_neighbours_within_1.25_times_its_shortest_bonds_A": {"Mo": [2.42, 2.48, 2.48, 2.55, 2.99, 3.01, 3.01, 3.06]}, "widening_over_the_clean_boundary_A": 0.01, "grains'_slide_from_the_start_A": 0.14, "largest_change_in_a_distance_under_3.5_A_from_the_start_A": 0.03, "guest's_Bader_charge_e": -0.8}, "notes_on_the_results": {"doubts": ["In the transmission's longer slab r²SCAN leaves a force of 0.12 eV/Å on a relaxed atom."]}}, {"guests_per_nm2": 2.74, "guests'_spacing_along_their_rows_and_between_those_A": [5.2, 7.0], "doubts": ["Some of these results are doubtful; see the notes after them."], "results": {"r²SCAN": {"specific_resistance_fOhm_m2": 0.919, "conductance_per_fOhm_m2": 0.5707, "perfect_crystal's_ballistic_conductance_per_fOhm_m2": 1.2, "percent_of_channels_reflected": 52.4, "program's_estimate_of_the_k_sum's_error_in_the_conductance_percent": 0.7}, "PBEsol": {"specific_resistance_fOhm_m2": 0.889, "conductance_per_fOhm_m2": 0.5899, "perfect_crystal's_ballistic_conductance_per_fOhm_m2": 1.24, "percent_of_channels_reflected": 52.4, "program's_estimate_of_the_k_sum's_error_in_the_conductance_percent": 0.7}, "LAK": {"specific_resistance_fOhm_m2": 0.96, "conductance_per_fOhm_m2": 0.5474, "perfect_crystal's_ballistic_conductance_per_fOhm_m2": 1.15, "percent_of_channels_reflected": 52.6, "program's_estimate_of_the_k_sum's_error_in_the_conductance_percent": 0.7}}, "clean_boundary's_specific_resistance_fOhm_m2": {"r²SCAN": 0.653, "PBEsol": 0.642, "LAK": 0.667}, "added_resistance_fOhm_m2": {"r²SCAN": 0.265, "PBEsol": 0.247, "LAK": 0.294}, "added_as_percent_of_the_clean": {"r²SCAN": 41, "PBEsol": 38, "LAK": 44}, "agreement": "All 3 methods with a value have it raise the resistance, by 38% to 44%.", "in_r²SCAN": {"guest's_neighbours_within_1.25_times_its_shortest_bonds_A": {"Mo": [2.44, 2.44, 2.53, 2.66, 2.77, 2.9, 3.0, 3.05]}, "widening_over_the_clean_boundary_A": 0.0, "grains'_slide_from_the_start_A": 0.32, "largest_change_in_a_distance_under_3.5_A_from_the_start_A": 0.25, "guest's_Bader_charge_e": -0.8}, "notes_on_the_results": {"doubts": ["In the transmission's longer slab r²SCAN leaves a force of 0.13 eV/Å on a relaxed atom."]}}, {"guests_per_nm2": 8.22, "guests'_spacing_along_their_rows_and_between_those_A": [2.7, 4.5], "doubts": ["Some of these results are doubtful; see the notes after them."], "results": {"r²SCAN": {"specific_resistance_fOhm_m2": 1.05, "conductance_per_fOhm_m2": 0.5302, "perfect_crystal's_ballistic_conductance_per_fOhm_m2": 1.2, "percent_of_channels_reflected": 55.7, "program's_estimate_of_the_k_sum's_error_in_the_conductance_percent": 0.7}, "PBEsol": {"specific_resistance_fOhm_m2": 1.01, "conductance_per_fOhm_m2": 0.5514, "perfect_crystal's_ballistic_conductance_per_fOhm_m2": 1.24, "percent_of_channels_reflected": 55.5, "program's_estimate_of_the_k_sum's_error_in_the_conductance_percent": 0.7}, "LAK": {"specific_resistance_fOhm_m2": 1.11, "conductance_per_fOhm_m2": 0.5063, "perfect_crystal's_ballistic_conductance_per_fOhm_m2": 1.15, "percent_of_channels_reflected": 56.0, "program's_estimate_of_the_k_sum's_error_in_the_conductance_percent": 0.7}}, "clean_boundary's_specific_resistance_fOhm_m2": {"r²SCAN": 0.653, "PBEsol": 0.642, "LAK": 0.667}, "added_resistance_fOhm_m2": {"r²SCAN": 0.397, "PBEsol": 0.364, "LAK": 0.439}, "added_as_percent_of_the_clean": {"r²SCAN": 61, "PBEsol": 57, "LAK": 66}, "agreement": "All 3 methods with a value have it raise the resistance, by 57% to 66%.", "in_r²SCAN": {"guest's_neighbours_within_1.25_times_its_shortest_bonds_A": {"Mo": [2.5, 2.6, 2.6, 2.72, 2.72, 2.75, 3.13], "Cl": [2.73, 2.73]}, "widening_over_the_clean_boundary_A": -0.16, "grains'_slide_from_the_start_A": 2.6, "largest_change_in_a_distance_under_3.5_A_from_the_start_A": 1.83, "guest's_Bader_charge_e": -0.73}, "notes_on_the_results": {"doubts": ["From its start at the searched site the grains slid by 2.6 Å, and neighbours' distances changed by up to 1.8 Å. So the boundary has changed its form, and the added resistance includes that.", "In the transmission's longer slab r²SCAN leaves a force of 0.11 eV/Å on a relaxed atom."]}}], "the_boundary": {"about": "In r²SCAN, for the clean boundary in the periodic bicrystal. A bond joins atoms within 3.8 Å. An atom is disturbed if its neighbours lie, as a root mean square, over a tenth of the shortest bond from their places in either grain.", "lattice_constants_A": [3.151, 3.151, 3.151], "energy_J_m2": 0.627, "excess_volume_A3_per_A2": 0.07, "repeat's_area_A2": 12.2, "the_boundary's_plane_is": "a mirror", "disturbed_atoms_per_nm2": 24.7, "net_bonds_missing_per_nm2": 8.2, "shortest_distances_A": {"bicrystal": {"Mo–Mo": 2.69}, "bulk": {"Mo–Mo": 2.73}}}, "structure_at_8.22_guests_per_nm2": {"guest's_place_among_the_atoms_between_counted_from_0": 6, "repeat_in_the_plane_A": [[4.4559, 0.0, 0.0], [0.0, 2.7287, 0.0]], "lower_crystal": {"fills_the_heights_below_A": 3.268, "vectors_A": [[0.0, 2.7287, 0.0], [-4.4559, 0.0, 0.0], [2.2279, -0.9096, 1.2863]], "atoms_A": [["Mo", -0.004, 1.19, 6.484]]}, "atoms_between_A": [["Mo", -0.004, 0.284, 3.916], ["Mo", 2.224, 2.111, 5.194], ["Mo", -0.004, 1.183, 6.495], ["Mo", 2.224, 0.306, 7.746], ["Mo", -0.004, 2.108, 9.074], ["Mo", 2.223, 1.115, 10.258], ["Cl", -0.006, 1.96, 11.57], ["Mo", 2.223, 1.927, 12.902], ["Mo", -0.005, 0.179, 14.15], ["Mo", 2.223, 1.072, 15.436], ["Mo", -0.005, 1.977, 16.676], ["Mo", 2.224, 0.167, 17.991], ["Mo", -0.004, 1.058, 19.276], ["Mo", 2.224, 1.975, 20.567], ["Mo", -0.004, 0.166, 21.845]], "upper_crystal": {"fills_the_heights_above_A": 22.488, "vectors_A": [[0.0, -2.7287, 0.0], [4.4559, 0.0, 0.0], [-2.2279, 0.9096, 1.2863]], "atoms_A": [["Mo", -0.003, 3.796, 19.272]]}}, "run_times": ["r²SCAN relaxation between two leads, in our DFT code, 2 runs (25 atoms): 26 to 68 s each on 16 vCPUs (AMD EPYC).", "r²SCAN relaxation of a bicrystal and its third vector, in our DFT code, 2 runs (120 atoms): 13 to 17 s each on one H200.", "r²SCAN relaxation between two leads, in our DFT code (150 atoms): 19 s on one H200.", "r²SCAN transmission in our DFT code, 4 runs (39 to 234 atoms): 56 to 3,406 s each on one H200.", "PBEsol transmission in our DFT code, 4 runs (39 to 234 atoms): 62 to 6,582 s each on one H200.", "LAK transmission in our DFT code, 3 runs (39 to 234 atoms): 70 to 5,610 s each on one H200.", "r²SCAN relaxation of a bicrystal and its third vector, in our DFT code, 4 runs (20 to 60 atoms): 15 to 178 s each on 16 vCPUs (AMD EPYC).", "r²SCAN relaxation between two leads, in our DFT code (75 atoms): 15 s on one H100.", "LAK transmission in our DFT code (39 atoms): 160 s on one H100."]}